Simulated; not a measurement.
{"formula": "CeAgBr6", "space_group": "P-1", "property": "orbital make-up of the electronic states", "method": {"name": "r²SCAN+rVV10, with Löwdin's projections of the states", "program": "our DFT code", "known_error": "In our tests on 61 crystals, our DFT code and VASP agreed within 0.05 eV on a centre and 1 point on a share nine times in ten, but another choice of orbitals often changes a share by 10 to 60% of itself, and typically moves a centre by 0.1 eV, or by 0.3 for an early metal's d and 0.7 for a metal's p."}, "notes": ["Our DFT code projects the states on free atoms' orbitals, made orthogonal by Löwdin's method, and our own script averages over energy, so counts and shares are approximate.", "A shell's centre is the mean energy of the middle 80% of its filled states, over all its element's atoms, and its marks are the means around their 10% and 90% points. Its count includes its share of the bonds, so a formally empty shell has one too.", "Energies are from the valence-band top, and states are counted down to −12 eV, or −17 for Ce 5d and Br 4p. A shell may have gaps between its marks, so its centre is a mean and needn't be a level. Weight in a distant band can pull a mark far out, and the centre too.", "The shares of the highest filled and the lowest empty state are means over any states that are degenerate with them. Those within 0.3 eV can differ, since a flatter band nearby can outweigh that state.", "The rest of the states lies in shells that aren't named, such as most elements' outer s, or in no orbital, as between the atoms. Most metals' empty p shells aren't projected on, so their neighbours' counts and shares take in part of that weight.", "The d shell of Ce is wide enough to take in part of the neighbours' states, so its weight in the filled states can be too high.", "These states are calculated without spin–orbit coupling, which would split Br 4p and Ce 4f.", "The remaining notes are on the crystal's structure and ground state.", "r²SCAN leaves the 4f electron of trivalent Ce at the Fermi level, which can make an insulator a metal. A partly filled 4f shell has several states in r²SCAN, and a calculation can end in one that is up to 0.1 eV per atom above the lowest.", "r²SCAN+rVV10 can choose the wrong magnetic order, or give one to a crystal that really has none."], "caution": "The crystal's structure or ground state is in some doubt; see the notes after the results.", "structure": {"cell": {"a": 6.583, "b": 6.62, "c": 6.946, "alpha": 78, "beta": 86.72, "gamma": 61.86}, "sites": [["Ag", "1a", 0, 0, 0], ["Ce", "1b", 0, 0, 0.5], ["Br", "2i", 0.0168, 0.3173, 0.7106], ["Br", "2i", 0.3018, 0.0335, 0.2044], ["Br", "2i", 0.354, 0.6575, 0.7483]], "relaxed_in": "r²SCAN+rVV10", "starting_structure": "a calculated one from the Alexandria database"}, "values": {"filled_shells": {"Ag 4d": {"electrons_per_atom": 9.6, "centre_eV": -3.54, "lower_mark_eV": -4.5, "upper_mark_eV": -1.6}, "Ce 5d": {"electrons_per_atom": 2.1, "centre_eV": null, "lower_mark_eV": null, "upper_mark_eV": -1.4}, "Ce 4f": {"electrons_per_atom": 1.0, "centre_eV": -1.11, "lower_mark_eV": -2.0, "upper_mark_eV": -0.5}, "Br 4p": {"electrons_per_atom": 5.2, "centre_eV": -1.8, "lower_mark_eV": -3.5, "upper_mark_eV": -0.7}}, "shares_within_0.3_eV_of_the_valence_band_top_percent": {"Br 4p": 72, "Ag 4d": 21, "Ce 4f": 6, "Ce 5d": 1, "the rest": 1}, "shares_within_0.3_eV_of_the_conduction_band_bottom_percent": {"Br 4p": 65, "Ag 4d": 22, "Ce 4f": 11, "Ce 5d": 1, "the rest": 1}, "shares_of_the_highest_filled_state_percent": {"Br 4p": 74, "Ag 4d": 18, "Ce 4f": 6, "the rest": 1}, "shares_of_the_lowest_empty_state_percent": {"Br 4p": 66, "Ag 4d": 24, "Ce 4f": 7, "Ce 5d": 1, "the rest": 1}}, "ground_state": {"method": "r²SCAN+rVV10", "program": "our DFT code", "energy_above_hull_meV_per_atom": 56, "magnetic_order": "antiferromagnetic"}, "notes_on_the_results": {"notes": ["Part of Ce 5d lies far down, among the s bands, which pull its lower mark down to −14.1 eV, and can pull its centre too, which comes out at −3.73 eV, so neither is given as a value.", "The remaining notes are on the crystal's structure and ground state.", "The crystal's relaxation began in space group C2/m with 8 atoms in the primitive cell, and didn't keep that symmetry.", "Against the structure on which the magnetic orders were first compared, the lowest one's relaxation strains the crystal by up to 8.3% and shifts atoms by up to 0.33 Å.", "In r²SCAN+rVV10, a gap as narrow as this crystal's is often half the real one, or less.", "Its Ce comes out tetravalent, with no moment, which is doubtful in a compound without N, O, F or Cl: in our tests Ce was trivalent in all 30 such compounds that had a gap and a measured structure, though most of their formulas ask for that. So the real crystal, if it exists, may have moments on Ce, and then a narrower gap or none, whatever the method's usual error."]}, "run_times": {"this_property": ["Our DFT code, r²SCAN+rVV10 single point with density of states (16 atoms, 80 k-points, 378-point k-mesh for the density of states, spin-polarised): 3.8 min on 16 vCPUs (Intel Xeon)."]}}